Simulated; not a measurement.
{"formula": "BeMnPaO5", "space_group": "C2/c", "property": "band gap", "method": {"name": "HSE06, without phonons or spin–orbit coupling, but for the values that name the coupling", "program": "dft", "known_error": "In our tests on 44 magnetic insulators of 3d metals, HSE06 missed the measured gap, mostly an edge of absorption, by 0.7 eV on average, and was usually too wide."}, "notes": ["Excitations within a partly filled d shell can absorb light far below this gap.", "That is with the moments along c, and is only an estimate, since a magnet's band edges may be other states in the two methods.", "The remaining notes are on the crystal's structure and ground state.", "Few compounds of Pa have been made, so a missing competing phase is likelier than usual.", "r²SCAN+U can choose the wrong magnetic order, or give one to a crystal that really has none."], "caution": "The crystal's structure or ground state is in some doubt; see the notes after the results.", "values": {"band_gap_eV": 3.83, "gap_type": "direct", "valence_top_at": "Γ", "conduction_bottom_at": "Γ", "least_direct_gap_eV": 3.83, "band_gap_with_spin_orbit_eV": 3.83, "sizes_of_the_largest_moments_within_atomic_spheres_μB": {"Mn": 3.3}}, "structure": {"cell": {"a": 6.473, "b": 8.648, "c": 6.391, "beta": 99.28}, "sites": [["Be", "4e", 0, 0.2738, 0.25], ["Mn", "4a", 0, 0, 0], ["Pa", "4e", 0, 0.619, 0.25], ["O", "4e", 0, 0.8795, 0.25], ["O", "8f", 0.1602, 0.1566, 0.1563], ["O", "8f", 0.1055, 0.3918, 0.4352]], "relaxed_in": "r²SCAN+U (U = 1.7 eV on Mn)", "starting_structure": "a calculated one from the Alexandria database"}, "ground_state": {"method": "r²SCAN+U", "program": "dft", "energy_above_hull_meV_per_atom": 75, "band_gap_eV": 2.36, "band_gap_with_spin_orbit_eV": 2.36, "magnetic_order": "ferromagnetic", "kind_of_order_is_decided_in_this_method": false}, "notes_on_the_results": {"notes": ["Both edges belong to the majority spin.", "Spin–orbit coupling doesn't change the gap in r²SCAN+U on this structure, and so is taken not to change HSE06's.", "The remaining notes are on the crystal's structure and ground state.", "The crystal's relaxation moved far from the starting structure.", "The magnetic order is undecided, since the lowest states are too close to rank with confidence.", "The gap depends on the order: in r²SCAN+U and on the same k-points, another state, with opposed spins and no net moment, has a gap that is 0.17 eV wider."]}, "run_times": {"this_property": ["HSE06 single point with band energies (16 atoms, 45 k-points, bands at 5 k-points, spin-polarised): 3.5 min on 16 vCPUs (Intel Xeon)."]}}